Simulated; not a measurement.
{"formula": "Nb2Se9", "space_group": "P-1", "property": "electronic permittivity and Born charges", "method": {"name": "HSE06 perturbation theory, with the ions held, on the structure from r²SCAN+rVV10", "program": "dft", "known_error": "In our tests of HSE06 on 19 crystals without moments, the electronic permittivity was typically 2% from the measured one, and at worst 35% too low."}, "notes": ["The structure's stability wasn't tested in HSE06."], "caution": "Some of these results are doubtful; see the notes after them.", "values": {"electronic_permittivity": null, "refractive_index": null, "principal_refractive_indices": null, "birefringence": null, "reflectance_below_the_gap": null, "electronic_polarisability_Å3_per_formula_unit": null, "electronic_permittivity_tensor": null, "born_charges_e": null}, "structure": {"cell": {"a": 8.213, "b": 8.351, "c": 8.464, "alpha": 98.83, "beta": 94.66, "gamma": 91.96}, "sites": [["Nb", "2i", 0.0838, 0.1375, 0.1023], ["Nb", "2i", 0.4109, 0.4022, 0.3626], ["Se", "2i", 0.0515, 0.5936, 0.7793], ["Se", "2i", 0.0759, 0.8405, 0.1747], ["Se", "2i", 0.1089, 0.2878, 0.4146], ["Se", "2i", 0.1666, 0.0258, 0.8104], ["Se", "2i", 0.2303, 0.4265, 0.0884], ["Se", "2i", 0.311, 0.6824, 0.5046], ["Se", "2i", 0.4046, 0.0954, 0.1913], ["Se", "2i", 0.4646, 0.3039, 0.6445], ["Se", "2i", 0.4734, 0.6889, 0.917]], "relaxed_in": "r²SCAN+rVV10", "starting_structure": "a calculated one from the Materials Project"}, "ground_state": {"method": "r²SCAN+rVV10", "program": "dft", "energy_above_hull_meV_per_atom": 0, "magnetic_order": "none"}, "notes_on_the_results": {"notes": ["The numbers that follow are only as calculated, and are too unsure to count as results. The response to a field didn't converge with the k-points of our usual mesh, and no finer one was run.", "Electronic permittivity ε∞, with the ions held: principal values of 5.97, 7.21 and 9.44, with a mean of 7.54. Well below the gap and above the vibrations, the mean gives a refractive index of 2.746, and the birefringence is 0.629.", "Born charges in e, as means over directions, with their range over an element's sites: Nb +1.10 to +1.12, Se −0.79 to +0.55.", "Where the gap without exact exchange is narrow or closed, as it is here, HSE06's electronic permittivity can be far off.", "The remaining notes are on the crystal's structure and ground state.", "At its size, the gap in r²SCAN+rVV10 is typically 20 to 40% too narrow, by our tests, and can be under half the real one."]}, "run_times": {"this_property": ["HSE06 single point (22 atoms, 16 k-points): 54 s on 16 vCPUs (AMD EPYC).", "HSE06 DFPT permittivity and Born charges with their ground state (22 atoms, 16 k-points): 40 min on 32 vCPUs (AMD EPYC).", "Together these used 21 vCPU-hours."]}}